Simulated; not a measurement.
{"formula": "CaNiAl9", "space_group": "P6_3/mmc", "property": "phonon-limited electrical resistivity", "method": {"name": "Harmonic phonons and their coupling to the electrons by linear response in r²SCAN, without spin–orbit coupling, and then the Boltzmann equation, whose result our own script scales to the converged plasma energy", "program": "dft", "known_error": "In our tests it gave 0.35 to 1.6 times the measured resistivities of 37 compounds, and typically 0.85 times."}, "notes": ["The mesh of phonons stands for a supercell 15 Å wide. The electrons' smearing of 0.4 eV, with which the phonons were calculated, can hide a weak charge-density wave. For the sums over the Fermi surface, the phonons and their coupling were interpolated onto a much denser mesh.", "The resistivity that is given without an axis is the inverse of the conductivity's mean over directions, the mean free path is a mean too, and the plasma energy a root mean square.", "In our tests on 20 superconductors, λ in r²SCAN was typically 1.5 times the value inferred from experiment."], "structure": {"cell": {"a": 7.516, "c": 7.907}, "sites": [["Ca", "2b", 0, 0, 0.25], ["Ni", "2c", "1/3", "2/3", 0.25], ["Al", "6h", 0.5229, 0.0458, 0.25], ["Al", "12k", 0.2088, 0.4176, 0.0163]], "relaxed_in": "r²SCAN", "starting_structure": "a calculated one from the Materials Project"}, "values": {"resistivity_300K_microohm_cm": 16, "resistivity_by_axis_300K_microohm_cm": {"a": 18, "c": 14}, "resistivity_rise_300K_percent_per_K": 0.38, "resistivity_77K_microohm_cm": 2.1, "resistivity_of_8nm_wire_along_best_of_three_axes_300K_microohm_cm": 29, "current_weighted_mean_free_path_300K_nm": 11, "drude_lifetime_300K_fs": 13, "electronic_thermal_conductivity_by_wiedemann_franz_300K_W_per_m_K": 45, "plasma_energy_eV": 4.7, "plasma_energy_by_axis_eV": {"a": 4.6, "c": 5.1}, "root_mean_square_fermi_speed_1e6_m_per_s": 0.73, "states_of_both_spins_at_fermi_level_per_eV_per_atom": 0.28, "electron_phonon_coupling_lambda": 0.34, "transport_electron_phonon_coupling": 0.34, "phonon_energy_below_which_half_of_the_transport_coupling_lies_meV": 21, "phonon_energy_below_which_half_of_the_resistivity_at_77K_lies_meV": 11}, "ground_state": {"method": "r²SCAN", "program": "dft", "energy_above_hull_meV_per_atom": 2, "magnetic_order": "none"}, "notes_on_the_results": {"notes": ["In μΩ cm, the resistivity is 1207 times the transport coupling, λ_tr, over the square of the plasma energy in eV, times 0.93 for how fully 300 K excites the phonons, and times 0.98 for the rest: the current favours the states that scatter least, and the bands change within kT of the Fermi level. The rise with temperature and the value at 77 K are by Ziman's formula, which at 77 K lay 10 to 80% above the full Boltzmann equation in our tests.", "The wire is a square one along c, the best of three directions at right angles, whose walls scatter every electron diffusely. Wires in other directions may differ: in our two tests on cubic metals, they gave up to 7% more in NiAl, and about twice as much in ReO₃.", "The mean free path isn't scaled to the converged plasma energy, and its convergence with the mesh for the Fermi surface wasn't checked. With an eighth of the points on the mesh for the Fermi surface, the resistivity comes out 2% lower, and changes by up to 3% along single directions, and the wire's differs by 10%. The full mesh's density of states is within 3% of the converged one. The phonons' own mesh wasn't refined."]}, "run_times": {"this_property": ["r²SCAN single point (22 atoms, 3×3×3 k-mesh): 6 s on 4 vCPUs (AMD EPYC).", "r²SCAN single point (22 atoms, 7×7×7 k-mesh): 10 s on 16 vCPUs (AMD EPYC).", "r²SCAN relaxation (22 atoms, 5×5×5 k-mesh, 2 steps): 8 s on 16 vCPUs (AMD EPYC).", "r²SCAN DFPT electron–phonon coupling with its ground state, Boltzmann resistivity and Eliashberg equations (22 atoms, 4×4×4 k-mesh, 2×2×2 q-mesh, 12×12×12 fine k- and q-mesh): 3.9 h on 60 vCPUs (AMD EPYC).", "Together these used 232 vCPU-hours."]}}